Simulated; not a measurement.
{"formula": "InSnF3", "space_group": "P2_1/m", "property": "orbital make-up of the electronic states", "method": {"name": "r²SCAN+rVV10, with Löwdin's projections of the states", "program": "our DFT code", "known_error": "In our tests on 61 crystals, our DFT code and VASP agreed within 0.05 eV on a centre and 1 point on a share nine times in ten, but another choice of orbitals often changes a share by 10 to 60% of itself, and typically moves a centre by 0.1 eV, or by 0.3 for an early metal's d and 0.7 for a metal's p."}, "notes": ["Our DFT code projects the states on free atoms' orbitals, made orthogonal by Löwdin's method, and our own script averages over energy, so counts and shares are approximate.", "A shell's centre is the mean energy of the middle 80% of its filled states, over all its element's atoms, and its marks are the means around their 10% and 90% points. Its count includes its share of the bonds, so a formally empty shell has one too.", "What a shell has below the lowest energy that is counted, as in the 2s bands of N, O and F, is left out, so its count can be short.", "Energies are from the valence-band top, and states are counted down to −12 eV, or −17 for In 5s and Sn 5s. A shell may have gaps between its marks, so its centre is a mean and needn't be a level. Weight in a distant band can pull a mark far out, and the centre too.", "The shares of the highest filled and the lowest empty state are means over any states that are degenerate with them. Those within 0.3 eV can differ, since a flatter band nearby can outweigh that state.", "The rest of the states lies in shells that aren't named, such as most elements' outer s, or in no orbital, as between the atoms.", "These states are calculated without spin–orbit coupling, which would split In 5p and Sn 5p.", "The remaining notes are on the crystal's structure and ground state.", "The gap of a halide in r²SCAN+rVV10 is typically 25 to 35% too narrow, by our tests."], "caution": "The crystal's structure or ground state is in some doubt; see the notes after the results.", "structure": {"cell": {"a": 4.388, "b": 5.875, "c": 7.453, "beta": 107.75}, "sites": [["In", "2e", 0.1216, 0.25, -0.0637], ["Sn", "2e", 0.7126, 0.25, 0.42], ["F", "2e", 0.1767, 0.25, 0.3507], ["F", "4f", 0.4078, 0.5132, 0.7939]], "relaxed_in": "r²SCAN+rVV10", "starting_structure": "a calculated one from the Alexandria database"}, "values": {"filled_shells": {"In 5s": {"electrons_per_atom": 1.6, "centre_eV": -2.51, "lower_mark_eV": -6.6, "upper_mark_eV": -0.4}, "In 5p": {"electrons_per_atom": 0.7, "centre_eV": -4.01, "lower_mark_eV": -6.4, "upper_mark_eV": -1.1}, "Sn 5s": {"electrons_per_atom": 1.6, "centre_eV": -4.83, "lower_mark_eV": -8.8, "upper_mark_eV": -1.6}, "Sn 5p": {"electrons_per_atom": 1.0, "centre_eV": -4.69, "lower_mark_eV": -6.8, "upper_mark_eV": -1.8}, "F 2p": {"electrons_per_atom": 5.6, "centre_eV": -5.32, "lower_mark_eV": -7.1, "upper_mark_eV": -3.9}}, "shares_within_0.3_eV_of_the_valence_band_top_percent": {"In 5s": 74, "F 2p": 12, "Sn 5s": 5, "In 5p": 4, "Sn 5p": 3, "the rest": 2}, "shares_within_0.3_eV_of_the_conduction_band_bottom_percent": {"In 5p": 40, "Sn 5p": 40, "F 2p": 9, "In 5s": 1, "the rest": 10}, "shares_of_the_highest_filled_state_percent": {"In 5s": 77, "F 2p": 12, "Sn 5s": 6, "Sn 5p": 2, "In 5p": 2, "the rest": 1}, "shares_of_the_lowest_empty_state_percent": {"In 5p": 51, "Sn 5p": 30, "F 2p": 9, "the rest": 10}}, "ground_state": {"method": "r²SCAN+rVV10", "program": "our DFT code", "energy_above_hull_meV_per_atom": 106, "magnetic_order": "none"}, "notes_on_the_results": {"notes": ["The remaining notes are on the crystal's structure and ground state.", "The crystal's relaxation moved far from the starting structure."]}, "run_times": {"this_property": ["Our DFT code, r²SCAN+rVV10 single point with density of states (10 atoms, 120 k-points, 1,040-point k-mesh for the density of states): 18 s on 16 vCPUs (AMD EPYC)."]}}